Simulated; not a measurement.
{"formula": "Sc3Ru2Sn", "space_group": "P4/mmm", "property": "Mössbauer parameters", "of": {"nucleus": "99Ru"}, "method": {"name": "r²SCAN", "program": "dft", "known_error": "In our tests its isomer shifts missed 11 measured ones by 0.06 mm/s on average, of a range of 1.9."}, "notes": ["The parameters are for atoms at rest. Velocities are for the γ ray of 89.4 keV. The coupling is eQVzz, for the excited level's tabulated quadrupole moment Q of +231 mb (Stone, IAEA, INDC(NDS)-0833, 2021).", "The isomer shift is against Ru metal, from the density at the nucleus by a straight line that is fitted to the measured shifts of 11 sites. Four of those are complex ions, which we calculated in salts of our own choice. We haven't compared this nucleus's calculated couplings with measured ones.", "Spin–orbit coupling is left out, which can move the gradients at and beside Sn. In our tests it moved some heavy elements' by next to nothing, and Bi's in Bi₂Se₃ by over half."], "values": {"sites": {"Ru": {"isomer_shift_mm_per_s": -0.15, "quadrupole_coupling_mm_per_s": 0.27, "Vzz_1e21_V_per_m2": 3.48, "asymmetry": 0, "Vzz_axis": "along c"}}}, "structure": {"cell": {"a": 3.325, "c": 9.876}, "sites": [["Sc", "1a", 0, 0, 0], ["Sc", "2g", 0, 0, 0.304], ["Ru", "2h", 0.5, 0.5, 0.1624], ["Sn", "1d", 0.5, 0.5, 0.5]], "relaxed_in": "r²SCAN", "starting_structure": "a calculated one from the Open Quantum Materials Database"}, "ground_state": {"method": "r²SCAN", "program": "dft", "energy_above_hull_meV_per_atom": 2, "magnetic_order": "none"}, "notes_on_the_results": {"notes": ["By Löwdin's projections, Ru's d orbitals hold 7.55 electrons, and dxy + dx²−y² − (dxz + dyz)/2 − dz² is +0.01, with z along the axis of Vzz. These counts move charge from anions to cations, so they compare only between sites with like neighbours, and to about 0.03 electron. A positive imbalance makes Vzz more positive, but uneven p orbitals, which aren't counted, often outweigh it."]}, "run_times": {"this_property": ["r²SCAN single point with electric field gradients (6 atoms, 3,610 k-points): 9 s on 16 vCPUs (AMD EPYC).", "r²SCAN single point with electric field gradients (6 atoms, 1,800 k-points): 18 s on 4 vCPUs (AMD EPYC).", "r²SCAN single point (6 atoms, 864 k-points): 16 s on 4 vCPUs (AMD EPYC).", "Together these used 4.7 vCPU-minutes."]}}